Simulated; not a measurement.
{"formula": "Pt4Si", "space_group": "P4/nmm", "property": "electron–phonon coupling and superconductivity", "method": {"name": "Harmonic phonons and their coupling to the electrons by linear response in r²SCAN, without spin–orbit coupling, and then the isotropic Eliashberg equations, with an assumed μ* of 0.13, the conventional value (arXiv:cond-mat/9604124), which we take at the phonons' root mean square energy", "program": "dft", "known_error": "In our tests on 39 superconductors it gave 0.3 to 5.5 times the measured transition temperature, and typically 1.3 times, on 20 its λ was typically 1.5 times the value inferred from experiment, and a few metals that hardly superconduct, or don't, got transitions of up to 12 K."}, "notes": ["The mesh of phonons stands for a supercell 11 Å wide. The electrons' smearing of 0.4 eV, with which the phonons were calculated, can hide a weak charge-density wave. For the sums over the Fermi surface, the phonons and their coupling were interpolated onto a much denser mesh.", "Spin–orbit coupling is left out, which may matter with Pt.", "A transition temperature of zero means that none was found down to 0.1 K."], "caution": "Some of these results are doubtful; see the notes after them.", "structure": {"origin_choice": 2, "cell": {"a": 3.949, "c": 9.865}, "sites": [["Pt", "2a", 0.75, 0.25, 0], ["Pt", "2c", 0.25, 0.25, 0.4996], ["Pt", "4f", 0.75, 0.25, 0.2901], ["Si", "2c", 0.25, 0.25, 0.1497]], "relaxed_in": "r²SCAN", "starting_structure": "a calculated one, made by putting other elements into a structure from the Materials Project or the Crystallography Open Database and relaxing it with the learned potential PET-OMat"}, "values": {"electron_phonon_coupling_lambda": 0.29, "lambda_by_the_element_that_moves": {"Pt": 0.27, "Si": 0.02}, "three_lowest_branches_share_of_lambda_percent": 21, "most_strongly_coupled_share_of_the_zone_that_gives_half_of_lambda_percent": 46, "superconducting_temperature_K": 0.0, "superconducting_temperature_at_other_mu_star_K": {"0.10": 0, "0.16": 0}, "superconducting_temperature_anisotropic_K": 0.0, "sommerfeld_coefficient_with_phonon_enhancement_mJ_per_K2_per_mol_of_formula_units": 7.0, "states_of_both_spins_at_fermi_level_per_eV_per_atom": 0.46, "plasma_energy_eV": 5.5, "root_mean_square_fermi_speed_1e6_m_per_s": 0.62, "coupling_weighted_logarithmic_mean_phonon_energy_meV": 12, "coupling_weighted_root_mean_square_phonon_energy_meV": 16, "lambda_times_mean_square_phonon_energy_meV2": 70, "phonon_energy_below_which_half_of_lambda_lies_meV": 11, "highest_phonon_energy_meV": 52}, "ground_state": {"method": "r²SCAN", "program": "dft", "energy_above_hull_meV_per_atom": 4, "magnetic_order": "none"}, "notes_on_the_results": {"notes": ["With an eighth of the points on the mesh for the Fermi surface, λ comes out 2% higher. The full mesh's density of states is within 3% of the converged one. The phonons' own mesh wasn't refined. At q = (0, 0, 0.5), q = (0.5, 0, 0.5) and q = (0.5, 0.5, 0.5) in the reciprocal axes of the cell that is given, where a distortion would double the primitive cell, the phonons are merely interpolated, so an instability there could be missed."]}, "run_times": {"this_property": ["r²SCAN single point, 2 runs (10 atoms): 6 s (64 k-points) and 16 s (588 k-points) on 4 vCPUs (AMD EPYC).", "r²SCAN relaxation (10 atoms, 256 k-points, 4 steps): 14 s on 4 vCPUs (AMD EPYC).", "r²SCAN DFPT electron–phonon coupling with its ground state, Boltzmann resistivity and Eliashberg equations (10 atoms, 216 k-points, 8-point q-mesh, 4,096-point fine k- and q-mesh): 28 min on 60 vCPUs (AMD EPYC).", "Together these used 28 vCPU-hours."]}}